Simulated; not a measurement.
{"formula": "MgHfN2", "space_group": "R-3m", "property": "lattice thermal conductivity", "of": {"temperature_K": 600}, "method": {"name": "the phonons' Boltzmann equation with three-phonon, four-phonon and isotope scattering, and wave-like tunnelling between branches, on forces from r²SCAN", "program": "The DFT code, phono3py 4.13 and FourPhonon 1.3, with our own scripts for the force constants", "known_error": "In our test of r²SCAN near 300 K on 7 crystals with such strongly damped phonons, it was typically a factor of 1.4 from the measured value, and mostly too low."}, "notes": ["The crystal is taken as perfectly ordered, and any mixing of its elements on one kind of site, as in a solid solution, would usually lower the conductivity, and greatly if their masses differ widely.", "The conductivity is a mean over directions, for the perfect lattice as it is at 0 K, whether or not that survives to this temperature.", "The force constants were fitted to the forces in 108 randomly displaced supercells, with Born charges found by perturbation theory with r²SCAN.", "The strongest bonds set the cubic forces' share, which says little of a loosely held atom.", "The carriers' medians are weighted by the heat that each mode carries, and that of the free path needn't be the product of the other two. These medians follow whichever modes still carry the heat, so more scattering can raise them.", "Branches are counted from the lowest at each wavevector.", "The phonons' mesh has 3,249 wavevectors, and a listed mode's share of the heat is that of all its equivalent wavevectors together. The modes nearest Γ also stand for the longer waves that the mesh misses, so their shares, and those of the lowest frequencies, depend on the mesh.", "Tunnelling between branches is in the conductivity, and is left out of the shares of the heat and of the medians.", "The grains' walls are taken to scatter every phonon. The values by axis within one grain have the bulk crystal's tunnelling.", "Wavevectors q are in the reciprocal axes of the conventional cell.", "The values leave out spin–orbit coupling.", "The remaining notes are on the crystal's structure and ground state.", "The gap in r²SCAN is typically 20 to 30% too narrow, by our tests."], "caution": "Some of these results are doubtful; see the notes after them.", "values": {"conductivity_W_per_m_K": 8.1, "conductivity_by_axis_W_per_m_K": {"a": 9.4, "b": 9.4, "c": 5.5}, "isotopically_pure_conductivity_W_per_m_K": 8.1, "conductivity_in_100_nm_grains_W_per_m_K": 5.9, "conductivity_by_axis_within_one_100_nm_grain_W_per_m_K": {"a": 7.2, "b": 7.2, "c": 3.2}, "frequency_below_which_heat_is_carried_in_100_nm_grains_cm-1": {"50%": 132, "90%": 368}, "percent_of_heat_by_the_lowest_three_branches_in_100_nm_grains": 80, "lattice_thermal_diffusivity_mm2_per_s": 2.4, "isochoric_heat_capacity_MJ_per_m3_K": 3.43, "heat_carriers": {"median_free_path_nm": 15, "median_speed_km_per_s": 3.8, "median_lifetime_ps": 4.0, "percent_of_heat_capacity_that_carries_half_the_heat": 1.3}, "frequency_below_which_heat_is_carried_cm-1": {"50%": 102, "90%": 276}, "percent_of_heat_by_frequency_cm-1": {"0 to 50": 25, "50 to 100": 25, "100 to 150": 20, "150 to 200": 14, "200 to 250": 5, "250 to 300": 3, "300 to 350": 1, "350 to 400": 1, "400 to 450": 2, "over 450": 4}, "percent_of_heat_by_branch": {"1": 10, "2": 34, "3": 41, "4": 3, "5": 4, "6": 1, "7 to 12": 8}, "modes_that_carry_the_most_heat": [{"branch": 3, "at": "q = (1/19, 0, 0)", "equivalent_wavevectors": 6, "frequency_cm-1": 46, "speed_km_per_s": 7.1, "lifetime_ps": 38, "percent_of_heat": 7.2}, {"branch": 3, "at": "q = (0, 0, 1/3)", "equivalent_wavevectors": 2, "frequency_cm-1": 48, "speed_km_per_s": 6.4, "lifetime_ps": 73, "percent_of_heat": 4.9}, {"branch": 2, "at": "q = (0, 1/19, 1/3)", "equivalent_wavevectors": 6, "frequency_cm-1": 43, "speed_km_per_s": 4.3, "lifetime_ps": 51, "percent_of_heat": 3.5}, {"branch": 2, "at": "q = (1/19, 0, 0)", "equivalent_wavevectors": 6, "frequency_cm-1": 29, "speed_km_per_s": 4.4, "lifetime_ps": 39, "percent_of_heat": 2.8}, {"branch": 3, "at": "q = (0, 1/19, 1/3)", "equivalent_wavevectors": 6, "frequency_cm-1": 62, "speed_km_per_s": 6.1, "lifetime_ps": 13, "percent_of_heat": 1.8}, {"branch": 1, "at": "q = (1/19, 0, 1/3)", "equivalent_wavevectors": 6, "frequency_cm-1": 41, "speed_km_per_s": 4.6, "lifetime_ps": 22, "percent_of_heat": 1.7}, {"branch": 2, "at": "q = (1/19, 0, 1/3)", "equivalent_wavevectors": 6, "frequency_cm-1": 42, "speed_km_per_s": 3.9, "lifetime_ps": 30, "percent_of_heat": 1.7}, {"branch": 2, "at": "q = (1/19, 1/19, 1/3)", "equivalent_wavevectors": 12, "frequency_cm-1": 55, "speed_km_per_s": 3.9, "lifetime_ps": 18, "percent_of_heat": 1.6}], "heat_capacity_weighted_anharmonic_linewidth_percent_of_frequency": 4.4, "cubic_forces_at_classical_thermal_displacements_percent_of_harmonic": 17, "four_phonon_percent_of_heat_carrying_phonons_scattering": 12, "tunnelling_percent_of_conductivity": 5}, "structure": {"cell": {"a": 3.182, "c": 15.351}, "sites": [["Mg", "3a", 0, 0, 0], ["Hf", "3b", 0, 0, 0.5], ["N", "6c", 0, 0, 0.2456]], "relaxed_in": "r²SCAN", "starting_structure": "a calculated one from the Alexandria database"}, "ground_state": {"method": "r²SCAN", "program": "dft", "energy_above_hull_meV_per_atom": 13, "magnetic_order": "none"}, "notes_on_the_results": {"notes": ["The conductivity would be 14% higher without four-phonon scattering, and 2% lower in the relaxation-time approximation.", "Our own correction for the longest sound waves, which phono3py's mesh samples poorly, gives 11% of the conductivity.", "Tunnelling isn't calculated again for the mean values without four-phonon scattering, with one isotope of each element and in grains, but is held at 0.37 W/(m K).", "By the fitted force constants, the lowest optical mode at Γ is 158 cm⁻¹, moving the atoms mostly perpendicular to c, with 57% of its kinetic energy on Mg, 22% on N and 21% on Hf; and the lowest mode of the waves that double the cell, at q = (0, 0, 3/2), is 63 cm⁻¹, moving the atoms mostly perpendicular to c, with 97% of its kinetic energy on Hf.", "At 600 K its phonons are strongly damped. Heat then also shifts their frequencies, which is left out, and can change the value by a third or more.", "A separate calculation of its harmonic spectrum, by frozen waves, found no imaginary mode at its own wavevectors.", "The remaining notes are on the crystal's structure and ground state.", "The crystal lies 13 meV per atom above another structure of this formula, one built by analogy with a form of MgZrN₂, in space group I4_1/amd."]}, "run_times": {"this_property": ["Drawing of randomly displaced supercells: 1 s on 4 vCPUs (Intel Xeon).", "r²SCAN single point, 108 runs: from 7 s (20 atoms, 18 k-points) to 47 s (32 atoms, 18 k-points) on 4 vCPUs (AMD EPYC), summing to 30 min.", "r²SCAN single point, 4 runs (32 atoms): from 16 s (48 k-points) to 20 s (60 k-points) on 16 vCPUs (AMD EPYC), summing to 72 s.", "r²SCAN DFPT permittivity and Born charges with their ground state (4 atoms, 432 k-points, further k-points of its own for the field's response): 39 s on 4 vCPUs (AMD EPYC).", "phono3py and FourPhonon, phonon Boltzmann transport with three-phonon scattering and randomly sampled four-phonon processes, after a fit of force constants to given forces (4 atoms, 3,249 three-phonon q-points): 3.6 min on 16 vCPUs (AMD EPYC).", "Together these used 3.3 vCPU-hours."]}}